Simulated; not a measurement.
{"formula": "Ba2SrSeO6", "space_group": "Fm-3m", "property": "point defect", "of": {"defect": "interstitial O"}, "method": {"name": "HSE06 supercell at one k-point, with the atoms held where r²SCAN left them after a search in PBEsol, and corrected for its size", "program": "VASP 6.6.1, with our DFT code for the band gap and the permittivities, and pydefect 0.10.1 for the correction", "known_error": "This sort of defect wasn't checked systematically, but donors' levels deeper than 0.1 eV were 0.3 eV from measured ones on average, and anion vacancies' 0.5 eV; it binds localised holes less deeply than our study in r²SCAN, by up to 2 eV in the widest gaps."}, "notes": ["Only its likeliest places were calculated, so a lower one may have been missed. Only the nearest neighbours are listed, so longer bonds may be left out.", "The remaining notes are on the crystal's structure and ground state.", "The gap in r²SCAN is typically 20 to 30% too narrow, by our tests."], "caution": "Some of these results are doubtful; see the notes after them.", "values": {"host_band_gap_eV": 4.57, "stable_charges": null, "transition_levels": [{"charges": "+2/0", "above_valence_band_eV": null, "below_conduction_band_eV": null}, {"charges": "0/-2", "above_valence_band_eV": 3.6, "below_conduction_band_eV": 0.97}]}, "structure": {"cell": {"a": 8.379}, "sites": [["Ba", "8c", 0.25, 0.25, 0.25], ["Sr", "4a", 0, 0, 0], ["Se", "4b", 0.5, 0.5, 0.5], ["O", "24e", 0.2838, 0, 0]], "relaxed_in": "r²SCAN", "starting_structure": "a calculated one from the Materials Project"}, "ground_state": {"method": "r²SCAN", "program": "our DFT code", "energy_above_hull_meV_per_atom": 0, "magnetic_order": "none"}, "notes_on_the_results": {"notes": ["Charges from +2 to −2 were calculated, in a supercell of 60 atoms whose images lie 10.3 Å apart. There, at one mean-value k-point, away from Γ, VASP relaxed 16 defect structures with PBEsol, and then, with r²SCAN, the best at each charge that the defect held. A relaxation stops, often at its first step in the second functional, once it is predicted to gain under 4 meV more in the first or 8 meV in the second, and that gain is counted. One that runs out of steps may have up to 50 meV left. The size correction (after Kumagai and Oba) uses a static permittivity of 16.8.", "VASP then ran HSE06 on five of the defect's structures and on the perfect cell, with the atoms held. Those are the states that were stable in r²SCAN or might become so, and the hybrid hasn't tested any other charge. The valence-band top is the perfect cell's highest level, moved by r²SCAN's step from its k-point to the true top, and the gap of 4.6 eV is HSE06's by our DFT code.", "The study in r²SCAN has these doubts. At a charge of +2, but for the move of the valence-band top to HSE06's, holes are bound hardly more deeply than in the perfect crystal, if at all, and may lie on the host. So that charge isn't counted. By this method a hole also traps itself in the perfect crystal, by 0.49 eV, so no more than the rest of its depth binds it to the defect. Whether a charge more positive than 0 is stable isn't known, since that turns on an energy that this method can't give. The hybrid ran only on its structures, so a level beside a charge of +2 isn't settled here either.", "As the Fermi level rises through the gap, the defect's charge seems to go from +2 to 0, then −2. (+2/0) isn't settled: at a charge of +1, its electron might trap itself in so polar a crystal, and no distortion that would trap it was calculated. Whatever that state's energy, the charges +2 and 0 cross 0.09 eV above the valence-band top and 4.48 eV below the conduction-band bottom. The charge of 0 may not be stable at all, since the state at a charge of +1 may lie lower. (0/−2) lies 3.60 eV above the valence-band top and 0.97 eV below the conduction-band bottom. It takes more than one electron at once, but there the charge −1 lies 0.03 eV higher, so near that a negative U isn't shown.", "Counting from the valence-band top, the study from r²SCAN's energies, in the same gap, has (+2/0) unsettled at 0.39 eV; (0/−1) at 3.49 eV; (−1/−2) at 3.55 eV. That study's energy at a charge of −1 isn't plain r²SCAN's, whose self-interaction tends to spread a carrier. The trapped hole's energy is taken from its orbital, as calculated in the same structure without that carrier. Not all of that study's levels are settled.", "At a charge of −2, it has 2 Ba at 2.32 Å, 2 Sr at 2.51 to 2.55 Å and 4 O at 2.58 Å. At a charge of 0, it has 1 O at 1.46 Å. At a charge of +2, it has 1 O at 1.40 Å.", "At a charge of +2, HSE06 leaves a force of 1.8 eV/Å, net of any in the perfect cell, on an atom, so that state might gain up to some tenths of an eV by relaxing. With self-interaction taken out, the study in r²SCAN traps a hole 3.55 eV from the valence-band top, at a charge of −1. Methods can differ by half an eV or more on such a carrier, even on one structure.", "HSE06 often makes so wide a gap too narrow, by a few tenths of an eV or, in the widest, by over 2 eV, so levels may lie further from one edge or both than is given, and one just inside the true gap may be missed."]}, "run_times": {"this_property": ["Our DFT code, r²SCAN single point (10 atoms, 4×4×4 k-mesh): 4 s on 4 vCPUs (AMD EPYC 9R45).", "Our DFT code, HSE06 single point with band energies (10 atoms, 4×4×4 k-mesh, bands at 1 k-point): 20 s on 16 vCPUs (Intel Xeon).", "Our DFT code, r²SCAN single point with band energies (10 atoms, 5×5×5 k-mesh, bands at 4 k-points): 9 s on 4 vCPUs (Intel Xeon).", "Our DFT code, r²SCAN DFPT Γ-point phonons, permittivity and Born charges with their ground state (10 atoms, 4×4×4 k-mesh, further k-points of its own for the field's response): 54 s on 4 vCPUs (Intel Xeon Platinum 8488C).", "pydefect, finite-size charge corrections, 27 runs: 1 to 3 s each on 4 vCPUs (AMD EPYC), summing to 49 s.", "Its runs, timed or not, include those on the perfect crystal, and the semilocal search for the defect's structures."]}}